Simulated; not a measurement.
{"material": "amorphous SiO₂/largely crystalline HfO₂ with an oxide layer of 75% Lu and 25% Ti", "family": "dipole layers between amorphous silica and largely crystalline hafnia", "design": {"dopant": "Lu", "codopant": "Ti", "share": 25}, "added_cations_1e14_per_cm2": {"Lu": 5.44, "Ti": 1.81}, "method": "Learned potentials made this structure. NEP89 quenched the two films, and PET-MAD relaxed them, and then, with every mass set to 25 u, melted the middle of the stack at 5000 K, held it at 3200 K for 4.5 ps, cooled it to 1400 K in 9 ps and then to 100 K, and relaxed it. r²SCAN at 500 eV (PAW, Γ point, dipole correction) then relaxed it for up to 12 steps, towards 0.12 eV/Å. Atoms tagged 0 stayed where the potentials put them, and those tagged 2 moved as one body. The undoped stacks' and crystalline oxides' values were calculated beforehand in the DFT code, with the same PAW files. A threshold shift is the vacuum step of a blank, which is the same stack with a layer of HfO₂, less this stack's.", "check_against_measurements": "This method missed its check: for six elements, differences between mean shifts were 0.32 V off, where 0.25 was allowed and predicting no change gives 0.44. That supports a large change's direction, and not its size. The other quantities are unchecked. No measured shift was compared for Lu. Measured with Ti alone, in other stacks: about +0.25 V for 1 nm of its oxide (Maeng et al., Applied Physics Letters 96, 082905, 2010).", "limits": "There is no silicon channel, gate metal or fixed charge, and the layer was put at the interface by hand. The potentials have no explicit long-range electrostatics. PET-MAD's energies favour large dipoles more than r²SCAN's do, so it probably exaggerates differences between layers. The slab's free faces can set its gap. The melt's height is fixed by an assumed volume for each oxide, which the added thickness mostly repeats.", "note": "This is one small glass. Its step scatters from glass to glass by 0.6 to 1.2 V, depending on the layer, so only the mean of many is a prediction. A state's shares are as the DFT code divides it among the atoms, and another division would give other shares.", "zero_of_the_shifts": "The blank only adds HfO₂ to HfO₂, which should shift nothing, yet its vacuum step lies 0.26 ± 0.05 V from that of the stack with no layer, for an unknown cause. So the zero of these shifts is unsure by about that much, and those from the blank were mostly more negative than the measured ones. This layer's mean shift is negative from the blank and positive from the stack with no layer, so the calculation doesn't show which way it moves a threshold.", "threshold_shift_of_all_cells_V": {"mean": -0.221, "standard_error": 0.071, "cells": 128, "mean_from_the_stack_with_no_layer": 0.044}, "r2SCAN": {"vacuum_step_hafnia_less_silica_eV": -2.816, "slab_gap_eV": 3.158, "highest_filled_state_shares": {"O": 0.87, "Si": 0.03, "Hf": 0.0, "Ti": 0.0, "Lu": 0.1}, "lowest_empty_state_shares": {"O": 0.23, "Si": 0.0, "Hf": 0.02, "Ti": 0.74, "Lu": 0.01}, "threshold_shift_V": 1.227, "largest_force_left_eV_per_angstrom": 0.36, "dopants": {"Lu": {"effective_coordination_number": 5.2, "oxygen_bond_angstrom": 2.202, "share_of_its_oxygens_on_Si": 0.48, "share_of_its_oxygens_on_Hf": 0.52}, "Ti": {"effective_coordination_number": 4.86, "oxygen_bond_angstrom": 1.919, "share_of_its_oxygens_on_Si": 0.11, "share_of_its_oxygens_on_Hf": 0.67}}, "Si_O_Si_bridges": 41, "oxygens_on_one_Si": 14, "O_O_bonds": 0}, "structure_from_the_learned_potentials": {"cell_angstrom": [10.5, 10.5, 29.0], "elements": "O Si O O Si O O O O O O O Si Si O O Si Si O O Si O O O O O O Si Si O Si Si O Si Si Si O Si O O O Si Si O O O O O Si Si O O Si Si O O O O O O Si O O O O Si O O O O Si O O O O Hf O O Hf O O O O O O O Hf O O O O O O Hf O O O O Hf O O O Hf Hf O O Hf Hf O O O O O O O O Hf O Hf O Hf Hf O Hf O Hf O Hf O Hf Hf O Hf O O Hf O Hf Hf O O Hf O Hf O Ti Ti Lu Lu O Lu O Lu O O O O O O O Lu O O Lu O", "tags": "111010100010011100000100100111111011000101011111000100100001010010110010122222112211112221212122112212111122211111121222122221212111212122211211111111111111111111111", "positions_angstrom": [[2.059, 5.486, 9.79], [1.985, 6.606, 10.941], [0.279, 1.266, 10.409], [10.174, 3.996, 5.206], [4.978, 0.396, 14.004], [6.128, 1.006, 5.684], [5.458, 1.358, 10.072], [4.032, 7.667, 8.308], [0.287, 7.834, 7.522], [8.171, 8.088, 7.872], [4.186, 4.416, 13.211], [9.475, 1.37, 5.598], [5.433, 10.312, 6.578], [3.086, 4.279, 9.479], [9.662, 8.652, 9.922], [10.354, 7.578, 16.171], [9.619, 8.668, 8.272], [2.504, 10.096, 6.84], [2.319, 4.42, 5.585], [2.261, 8.677, 6.038], [0.765, 8.012, 5.978], [6.808, 6.939, 9.88], [1.303, 0.606, 6.467], [10.314, 9.224, 5.367], [8.173, 5.351, 11.579], [5.412, 8.695, 6.261], [7.575, 3.194, 5.508], [9.18, 4.409, 15.152], [4.45, 0.419, 10.957], [4.319, 4.538, 10.536], [7.2, 6.573, 11.412], [9.168, 1.355, 10.789], [10.155, 4.068, 9.773], [4.936, 7.294, 7.003], [4.438, 5.378, 11.974], [1.695, 2.02, 10.831], [6.409, 2.52, 7.811], [6.594, 1.3, 8.872], [6.242, 6.45, 7.45], [2.336, 2.854, 9.608], [8.523, 5.543, 8.43], [9.142, 8.931, 11.475], [10.264, 0.127, 6.251], [8.076, 1.439, 9.56], [1.472, 3.016, 12.102], [0.672, 6.371, 11.842], [5.794, 6.252, 12.153], [8.668, 10.496, 11.574], [9.132, 2.937, 5.915], [0.816, 5.0, 5.838], [6.099, 10.469, 8.061], [2.112, 8.036, 10.202], [6.217, 2.586, 6.185], [9.75, 4.507, 8.304], [7.278, 1.14, 18.986], [9.269, 3.171, 7.519], [0.504, 5.069, 7.437], [4.152, 6.164, 6.127], [0.719, 6.55, 5.274], [4.351, 9.452, 10.267], [3.755, 4.588, 6.358], [7.869, 5.14, 15.766], [2.544, 9.824, 8.432], [3.454, 4.271, 7.921], [1.953, 0.413, 19.746], [7.463, 6.754, 8.443], [3.256, 6.518, 11.944], [10.198, 8.911, 12.684], [3.888, 0.28, 6.438], [4.923, 3.544, 5.859], [3.286, 8.703, 9.321], [9.679, 10.195, 7.714], [9.859, 7.612, 20.187], [2.7, 2.38, 21.774], [10.475, 2.372, 21.968], [4.105, 7.621, 22.264], [2.733, 0.623, 23.725], [7.984, 0.624, 23.725], [1.16, 5.988, 16.678], [4.831, 0.603, 20.198], [10.468, 5.868, 21.973], [7.978, 4.122, 23.739], [0.257, 4.095, 20.264], [2.361, 8.218, 16.946], [9.645, 0.09, 16.189], [7.416, 6.461, 18.448], [9.351, 4.119, 22.264], [2.728, 4.12, 23.734], [0.294, 0.617, 23.783], [7.891, 9.222, 18.725], [2.692, 5.866, 21.776], [10.284, 6.115, 18.226], [7.942, 5.866, 21.778], [6.035, 5.697, 19.773], [7.951, 2.382, 21.778], [10.475, 9.366, 21.965], [10.204, 2.118, 18.121], [1.536, 9.074, 14.714], [1.442, 2.371, 23.356], [7.981, 7.619, 23.729], [10.474, 9.298, 18.224], [5.54, 7.626, 23.794], [6.514, 6.243, 16.582], [9.024, 0.446, 18.258], [0.803, 1.963, 14.66], [2.228, 2.634, 18.52], [4.104, 4.123, 22.263], [6.693, 2.374, 23.361], [5.221, 9.371, 21.972], [5.199, 5.35, 17.885], [4.861, 2.4, 18.127], [2.213, 5.479, 18.355], [2.008, 7.676, 19.907], [4.446, 4.189, 20.096], [5.143, 9.722, 17.969], [0.29, 7.62, 23.788], [1.038, 2.419, 16.532], [5.544, 0.623, 23.786], [9.356, 7.617, 22.261], [5.537, 4.122, 23.792], [6.104, 9.486, 19.692], [4.11, 0.624, 22.26], [2.729, 7.619, 23.731], [6.688, 5.872, 23.364], [5.226, 2.375, 21.971], [6.008, 2.434, 19.794], [5.218, 5.874, 21.977], [0.92, 9.236, 20.052], [2.699, 9.37, 21.775], [0.848, 6.032, 19.912], [9.026, 7.673, 17.921], [4.971, 7.338, 15.835], [1.441, 9.367, 23.356], [7.097, 4.046, 19.861], [7.951, 9.37, 21.776], [0.786, 2.203, 19.87], [0.287, 4.118, 23.79], [9.361, 0.619, 22.258], [6.691, 9.371, 23.358], [9.861, 0.605, 20.161], [7.908, 7.966, 11.922], [1.437, 5.866, 23.36], [5.42, 7.669, 20.131], [3.632, 4.045, 18.017], [6.47, 0.326, 14.69], [0.8, 9.527, 16.29], [3.172, 8.047, 15.372], [9.97, 4.418, 11.783], [6.033, 9.303, 16.066], [5.116, 0.193, 12.409], [0.329, 7.278, 13.77], [4.048, 1.628, 14.375], [3.512, 0.67, 18.301], [2.927, 0.98, 11.193], [2.155, 6.514, 14.941], [4.275, 9.55, 14.762], [2.609, 3.753, 16.192], [9.102, 2.367, 12.068], [8.745, 2.903, 14.862], [1.874, 0.503, 16.832], [2.764, 3.103, 13.872], [9.85, 5.299, 13.972], [7.621, 7.919, 16.372], [9.363, 1.217, 13.961], [10.491, 4.341, 16.237]]}, "structure_after_r2SCAN": {"cell_angstrom": [10.5, 10.5, 29.0], "elements": "O Si O O Si O O O O O O O Si Si O O Si Si O O Si O O O O O O Si Si O Si Si O Si Si Si O Si O O O Si Si O O O O O Si Si O O Si Si O O O O O O Si O O O O Si O O O O Si O O O O Hf O O Hf O O O O O O O Hf O O O O O O Hf O O O O Hf O O O Hf Hf O O Hf Hf O O O O O O O O Hf O Hf O Hf Hf O Hf O Hf O Hf O Hf Hf O Hf O O Hf O Hf Hf O O Hf O Hf O Ti Ti Lu Lu O Lu O Lu O O O O O O O Lu O O Lu O", "tags": "111010100010011100000100100111111011000101011111000100100001010010110010122222112211112221212122112212111122211111121222122221212111212122211211111111111111111111111", "positions_angstrom": [[2.173, 5.381, 9.856], [2.19, 6.518, 10.986], [0.341, 1.227, 10.329], [10.174, 3.996, 5.206], [5.026, 0.118, 14.011], [6.128, 1.006, 5.684], [5.49, 1.364, 10.094], [4.032, 7.667, 8.308], [0.287, 7.834, 7.522], [8.171, 8.088, 7.872], [4.25, 4.143, 13.133], [9.475, 1.37, 5.598], [5.433, 10.312, 6.578], [3.18, 4.188, 9.472], [9.642, 8.573, 9.927], [10.359, 7.116, 15.837], [9.619, 8.668, 8.272], [2.504, 10.096, 6.84], [2.319, 4.42, 5.585], [2.261, 8.677, 6.038], [0.765, 8.012, 5.978], [6.861, 6.729, 9.923], [1.303, 0.606, 6.467], [10.314, 9.224, 5.367], [8.647, 5.912, 11.929], [5.412, 8.695, 6.261], [7.575, 3.194, 5.508], [9.124, 3.769, 15.028], [4.501, 0.418, 10.981], [4.454, 4.382, 10.489], [7.282, 6.624, 11.481], [9.218, 1.409, 10.654], [10.133, 4.036, 9.767], [4.936, 7.294, 7.003], [4.595, 5.159, 11.952], [1.744, 1.989, 10.753], [6.409, 2.52, 7.811], [6.594, 1.3, 8.872], [6.242, 6.45, 7.45], [2.446, 2.743, 9.529], [8.523, 5.543, 8.43], [8.973, 8.918, 11.387], [10.264, 0.127, 6.251], [8.103, 1.452, 9.473], [1.5, 3.052, 11.952], [0.902, 6.232, 11.898], [6.03, 5.909, 12.212], [8.732, 10.53, 11.432], [9.132, 2.937, 5.915], [0.816, 5.0, 5.838], [6.099, 10.469, 8.061], [2.201, 7.963, 10.257], [6.217, 2.586, 6.185], [9.75, 4.507, 8.304], [7.144, 0.495, 18.698], [9.269, 3.171, 7.519], [0.504, 5.069, 7.437], [4.152, 6.164, 6.127], [0.719, 6.55, 5.274], [4.334, 9.479, 10.265], [3.755, 4.588, 6.358], [7.648, 4.316, 15.293], [2.544, 9.824, 8.432], [3.454, 4.271, 7.921], [1.829, -0.147, 19.287], [7.463, 6.754, 8.443], [3.531, 6.408, 11.898], [9.863, 8.817, 12.741], [3.888, 0.28, 6.438], [4.923, 3.544, 5.859], [3.289, 8.697, 9.32], [9.679, 10.195, 7.714], [9.727, 7.073, 19.754], [2.599, 1.807, 21.322], [10.373, 1.799, 21.516], [4.003, 7.048, 21.812], [2.631, 0.05, 23.273], [7.883, 0.051, 23.273], [1.039, 5.299, 16.216], [4.676, 0.027, 19.761], [10.367, 5.295, 21.521], [7.877, 3.55, 23.287], [0.148, 3.531, 19.836], [2.461, 8.12, 16.644], [9.631, -0.382, 15.772], [7.286, 5.864, 17.921], [9.25, 3.546, 21.812], [2.627, 3.547, 23.282], [0.192, 0.044, 23.331], [7.67, 8.646, 18.04], [2.591, 5.293, 21.325], [10.202, 5.626, 17.8], [7.84, 5.293, 21.326], [5.886, 5.132, 19.244], [7.85, 1.809, 21.326], [10.374, 8.794, 21.513], [10.021, 1.527, 17.742], [1.503, 8.616, 14.358], [1.341, 1.798, 22.904], [7.88, 7.046, 23.277], [10.315, 8.777, 17.811], [5.439, 7.053, 23.342], [6.4, 5.593, 16.065], [8.888, -0.116, 17.826], [0.924, 1.417, 14.148], [2.056, 2.111, 18.055], [4.003, 3.55, 21.811], [6.592, 1.801, 22.909], [5.12, 8.798, 21.52], [5.068, 4.742, 17.382], [4.711, 1.812, 17.688], [2.111, 4.946, 17.922], [1.888, 7.12, 19.486], [4.272, 3.627, 19.631], [5.054, 9.146, 17.558], [0.189, 7.047, 23.337], [0.731, 1.876, 16.041], [5.443, 0.05, 23.334], [9.255, 7.044, 21.809], [5.436, 3.55, 23.34], [6.0, 8.957, 19.248], [4.009, 0.052, 21.808], [2.628, 7.046, 23.279], [6.587, 5.299, 22.912], [5.124, 1.802, 21.519], [5.833, 1.847, 19.339], [5.116, 5.301, 21.526], [0.804, 8.683, 19.617], [2.598, 8.797, 21.324], [0.739, 5.47, 19.458], [8.931, 7.101, 17.426], [4.917, 6.849, 15.48], [1.34, 8.794, 22.904], [6.913, 3.472, 19.434], [7.85, 8.797, 21.324], [0.654, 1.633, 19.399], [0.186, 3.545, 23.338], [9.26, 0.046, 21.806], [6.59, 8.798, 22.906], [9.727, -0.004, 19.737], [7.542, 8.233, 11.77], [1.336, 5.294, 22.908], [5.357, 7.098, 19.693], [3.47, 3.464, 17.582], [6.504, -0.047, 14.688], [0.798, 9.051, 15.956], [3.164, 7.665, 15.069], [10.11, 4.331, 11.773], [6.13, 8.7, 15.77], [5.197, 0.179, 12.407], [0.051, 7.005, 13.613], [4.111, 1.31, 14.54], [3.379, 0.033, 17.77], [2.996, 1.045, 11.329], [2.14, 6.14, 14.744], [4.324, 9.174, 14.516], [2.298, 3.38, 15.757], [9.133, 2.364, 11.959], [9.058, 2.178, 14.845], [1.701, 0.108, 16.424], [2.841, 2.687, 13.662], [10.012, 4.763, 14.069], [7.656, 7.166, 15.768], [9.51, 0.604, 13.586], [10.226, 3.748, 16.267]]}, "run_times": ["melt and quench of 2 cells with the learned potential PET-MAD, 64 runs (165 atoms): 2,186 to 5,502 s each on 4 vCPUs (AMD EPYC, Intel Xeon).", "r²SCAN relaxation, 128 runs (165 atoms): 105 to 862 s each on 16 vCPUs (AMD EPYC, Intel Xeon).", "HSE06 single point, 4 runs (165 atoms): 472 to 562 s each on 16 vCPUs (AMD EPYC)."]}